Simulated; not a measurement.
{"property": "local vibrational modes of a defect", "host": "bulk 2H-WSe₂", "formula": "WSe2", "defect": "Cl on a site of Se paired with Cl on a site of Se", "symbol": "Cl_Se–Cl_Se", "charge": "-1", "space_group_of_the_host": "P6_3/mmc", "series": ["Local modes of Cl on a site of Se paired with another defect, in bulk 2H-WSe₂", "Local modes of Cl_Se–Cl_Se in bulk 2H-WSe₂, by charge", "Local modes of Cl_Se–Cl_Se(-1) across hosts"], "method": "Every value is calculated by DFT, and not measured, in the plane-wave PAW program VASP 6.6.1, and is in the meta-GGA r²SCAN unless it's under another method's name. The cell has 72 sites, on the measured lattice (Schutte et al., Journal of Solid State Chemistry, 1987, doi:10.1016/0022-4596(87)90057-0), with one mean-value k-point, a cutoff of 500 eV and the PAW files Cl_GW, Se_GW and W_sv_GW. Its charge has a uniform background, and its forces no correction for that. Each run began with a rough one in PBEsol, from neutral atoms, whose mismatch in charge can set off a BRMIX warning there. The form and spin that it starts from were the lowest at this charge in HSE06, in a search of many sites, shapes and spins in our DFT code, on an earlier build, in which this charge is stable for some Fermi levels. That leaves out states whose carrier spreads into the host's bands. Such a search misses a lower form in about 4% of cases. r²SCAN relaxed that start, and moved each light atom (Cl#2 and Cl#1) by ±0.02 Å along three axes. The other force constants began as the perfect supercell's in r²SCAN, with guessed springs for new bonds. Those that a local mode needs were then calculated, by further moves along it, until at least 95% of it lay along calculated moves. That analysis is by our own code. To compare methods, the screened hybrid HSE06 and the GGAs PBEsol and RPBE were each set to relax the defect in that cell, and to move it there along the highest of those modes, up to three (only the highest of a degenerate set), allowing for a small change in their shape. All keep that one lattice. Each method's own would change its values. There is no dispersion term, spin–orbit coupling, temperature or zero-point expansion of the lattice.", "lab_check": "For modes of heavier atoms, r²SCAN passed a check against 45 measured lines in semiconductors, with none in an oxide. It found no mode for one. Its harmonic values of the rest were 2.0% off on average and 9% at worst, and its changes between defects in one host were 8% off, with the right sign in 269 of the 270 that were over 3%. HSE06 was about 2% off, and PBEsol and RPBE 3 to 4% too low. Over both H and heavier atoms, 45 isotope shifts were 4.6% off. Most of the measured lines were read in abstracts, reviews and tables, and no mode in a gap of the host's bands was among them.", "known_error": "In 95 defects in oxides, nitrides and other crystals with wide gaps, a cell of about twice this size changed local modes by 0.5% on average and 2.6% at most, but for one that relaxed otherwise. A 2×2×2 k-mesh changed those of about 120 defects by 0.2% on average and 3% at most. Harder PAW files at 950 eV changed 115 defects' modes by 0.5% on average and 7% at most. Moving every atom changed three defects' by at most 0.2%. A mode near a band's edge can count as local in one cell and not in another, and one can be missed if it's weakly localised, above all in a gap, or if it lies mostly on a displaced neighbour. Under 1,000 cm⁻¹ HSE06's values, which come from its forces, are now and then rough. ", "definitions": "A local mode here lies outside the perfect crystal's phonon bands (over 1% above their top, or in a gap and 2.5% clear of them), and has at least 30% of its kinetic energy on the light atoms and their neighbours. The defect's other atoms may have modes of their own, which are given apart, and only where they were calculated and lie over 2% above the bands. The point group is that of the atoms within about 3 Å of the defect, to 0.05 Å. Modes that it makes degenerate are given as one, at their mean, since the cell's shape and its k-points can split them, and can lower the point group too. Wavenumbers are harmonic unless they're called anharmonic, and are for each element's commonest isotope. Whether a mode shows in infrared absorption or Raman scattering isn't calculated. A light atom's force constants and own wavenumbers are with every other atom held, along its three principal axes, and aren't lines of a spectrum. Its quartiles are those of the wavenumbers among which its kinetic energy along that axis is shared once all atoms move. Inside the host's bands these are rough, since they rest mostly on the perfect crystal's force constants, and are no sharp lines. A small v is a vacancy.", "notes": ["In the search this charge was stable over less than 0.15 eV of Fermi levels in HSE06, so it may not occur in equilibrium."], "structure_in_r²SCAN": {"shape": "One Cl lies on a 3-fold site of Se, with 3 W at 2.53 to 2.57 Å and 4 Se at 3.22 to 3.26 Å. One Cl lies on a 3-fold site of Se, with 3 W at 2.53 to 2.56 Å and 4 Se at 3.23 to 3.26 Å. Those two atoms are 3.84 Å apart.", "point_group": "C2v, but within 0.15 Å of D3h", "atoms_Å": {"Cl#1": "0.000 0.000 0.000", "Cl#2": "0.004 -0.001 -3.844", "W#3": "-0.015 1.642 -1.921", "W#4": "-1.497 -0.759 -1.920", "W#5": "1.511 -0.780 -1.923"}, "largest_force_left_eV/Å": 0.01}, "electrons_in_r²SCAN": {"net_spin_μB": 1, "moments_in_the_atoms'_spheres_μB": {"W#4": 0.24, "W#5": 0.26}, "least_gap_within_one_spin_at_the_k_point_eV": 0.47, "energies_of_other_net_spins_above_it_unrelaxed_eV": {"3 μB": 0.82}}, "top_of_the_host's_phonon_bands_in_r²SCAN": "313 cm⁻¹, from the force constants of a perfect cell of 120 sites. Those lack the long-range field of the longest longitudinal optical waves, which may lie higher, or in a gap. Without that field a gap among the optical bands can also close, and a mode in it then isn't listed.", "local_modes": [{"r²SCAN_wavenumber_cm⁻¹": 157, "degeneracy": 1, "lies": "in the gap between the host's phonon bands, from 147 to 175 cm⁻¹", "shares_of_its_kinetic_energy": {"Cl#1": 0.24, "Cl#2": 0.23}, "moves_for_a_longest_of_1": {"Cl#1": "-0.98 0.20 0.08", "Cl#2": "0.96 -0.18 0.09", "W#4": "-0.01 -0.01 -0.09", "W#5": "0.00 -0.01 0.10"}, "changes_of_bonds_with_those_moves": {"Cl#2–W#4": 0.38, "Cl#2–W#5": -0.61, "Cl#1–W#4": -0.38, "Cl#1–W#5": 0.62}, "direction_of_Cl#1's_move": "85° from the c axis", "isotopes_in_r²SCAN": [{"change": "³⁷Cl in place of ³⁵Cl at Cl#2 and Cl#1", "wavenumber_cm⁻¹": 155, "shift_cm⁻¹": -2.2}], "by_method_cm⁻¹": {"r²SCAN": 157, "HSE06": 157, "PBEsol": 157, "RPBE": 151}, "methods'_range_as_%_of_their_mean": 3.9}], "light_atoms_in_r²SCAN": [{"atom": "Cl#2", "neighbours_Å": {"W#3": 2.529, "W#4": 2.556, "W#5": 2.564}, "principal_axes": [{"axis": "0.00 0.41 0.91", "force_constant_eV/Å²": 6.58, "own_wavenumber_cm⁻¹": 226, "quartiles_cm⁻¹": [200, 230, 250]}, {"axis": "0.20 0.89 -0.40", "force_constant_eV/Å²": 5.38, "own_wavenumber_cm⁻¹": 205, "quartiles_cm⁻¹": [190, 210, 220]}, {"axis": "0.98 -0.19 0.08", "force_constant_eV/Å²": 4.67, "own_wavenumber_cm⁻¹": 191, "quartiles_cm⁻¹": [160, 200, 200]}]}, {"atom": "Cl#1", "neighbours_Å": {"W#3": 2.527, "W#4": 2.551, "W#5": 2.567}, "principal_axes": [{"axis": "0.03 -0.41 0.91", "force_constant_eV/Å²": 6.64, "own_wavenumber_cm⁻¹": 227, "quartiles_cm⁻¹": [200, 230, 250]}, {"axis": "0.28 0.88 0.39", "force_constant_eV/Å²": 5.42, "own_wavenumber_cm⁻¹": 205, "quartiles_cm⁻¹": [190, 210, 220]}, {"axis": "0.96 -0.24 -0.14", "force_constant_eV/Å²": 4.64, "own_wavenumber_cm⁻¹": 190, "quartiles_cm⁻¹": [160, 200, 200]}]}], "bonds_by_method_Å": {"mean from Cl#2 to W#3, W#4 and W#5": {"r²SCAN": 2.549, "HSE06": 2.529, "PBEsol": 2.521, "RPBE": 2.563}, "mean from Cl#1 to W#3, W#4 and W#5": {"r²SCAN": 2.548, "HSE06": 2.529, "PBEsol": 2.52, "RPBE": 2.562}}, "host_crystal": {"primitive_cell_Å": ["3.2820 0.0000 0.0000", "-1.6410 2.8423 0.0000", "0.0000 0.0000 12.9600"], "supercell_matrices": {"72 sites": [[-2, 2, 0], [-4, -2, 0], [1, 0, 1]]}}, "run_times": ["r²SCAN relaxation, force constants and local modes, in VASP, in the small cell (72 atoms): 4,157 s on 32 vCPUs (AMD EPYC).", "HSE06 relaxation and displacements, in VASP, in the small cell (72 atoms): 6,841 s on 32 vCPUs (AMD EPYC).", "PBEsol relaxation and displacements, in VASP, in the small cell (72 atoms): 1,145 s on 32 vCPUs (AMD EPYC).", "RPBE relaxation and displacements, in VASP, in the small cell (72 atoms): 978 s on 32 vCPUs (AMD EPYC).", "r²SCAN single point at another spin, in VASP, in the small cell (72 atoms): 255 s on 32 vCPUs (Intel Xeon)."]}